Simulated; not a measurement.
{"formula": "NiMn2O6", "space_group": "C2/m", "property": "effective masses", "method": {"name": "r²SCAN+U+rVV10 without spin–orbit coupling or phonons, as the bare bands' conductivity masses, averaged over each edge's carriers at 300 K", "program": "The DFT code and BoltzTraP2 26.3.1"}, "notes": ["The layers lie in the ab plane.", "A carrier's mass is the harmonic mean over directions.", "The distance to the next band is the least at one k-point, among the states within 0.1 eV of the edge.", "A density-of-states mass is that of one band with both spins which would hold as many carriers.", "The moments are held in their order, which a real crystal may have lost at 300 K. Another order, even of nearly the same energy, can halve or double a heavy mass.", "These masses can depend strongly on the U, and with the same U two codes differed by a quarter in one of our tests. Real carriers in such a crystal may hop as small polarons, which are left out.", "Coordinates of k are in the reciprocal axes of the conventional cell.", "The remaining notes are on the crystal's structure and ground state.", "In our tests on oxides, the gap in r²SCAN with a U missed measured ones by 0.5 eV on average, and was about as often too wide as too narrow.", "r²SCAN+U+rVV10 can choose the wrong magnetic order, or give one to a crystal that really has none."], "caution": "Some of these results are doubtful; see the notes after them.", "structure": {"cell": {"a": 4.906, "b": 8.498, "c": 8.946, "beta": 100.5}, "sites": [["Ni", "2a", 0, 0, 0], ["Ni", "2d", 0, 0.5, 0.5], ["Mn", "4g", 0, 0.3334, 0], ["Mn", "4h", 0, 0.1666, 0.5], ["O", "4i", 0.1355, 0, 0.3925], ["O", "4i", 0.2925, 0, 0.8923], ["O", "8j", 0.1285, 0.3357, 0.3922], ["O", "8j", 0.1999, 0.1644, 0.1077]], "relaxed_in": "r²SCAN+U+rVV10 (U = 2.4 eV on Ni and 1.7 eV on Mn)", "starting_structure": "a calculated one from the Alexandria database"}, "values": {"electron_mass_mₑ": 1.6, "electron_masses_by_direction_mₑ": {"along c": 1.5, "normal to the bc plane": 1.6, "along b": 1.6}, "electron_mass_within_layers_mₑ": 1.6, "electron_density_of_states_mass_mₑ": 1.6, "effective_density_of_conduction_states_at_300_K_per_cm3": 4.9e+19, "conduction_bottom_at": "near k = (0.26, 1, −0.07)", "distance_to_the_next_conduction_band_of_its_spin_eV": 0.07, "distance_to_the_conduction_bottom_of_the_other_spin_eV": 0.37, "hole_mass_mₑ": 4.1, "hole_masses_by_direction_mₑ": {"along b": 3.1, "along a": 3.1, "normal to the ab plane": 12}, "hole_mass_within_layers_mₑ": 3.1, "hole_density_of_states_mass_mₑ": 11, "effective_density_of_valence_states_at_300_K_per_cm3": 8.8e+20, "valence_top_at": "near k = (0.21, 0.46, −0.23)", "distance_to_the_next_valence_band_of_its_spin_eV": 0.0, "distance_to_the_valence_top_of_the_other_spin_eV": 0.18}, "ground_state": {"method": "r²SCAN+U+rVV10", "program": "dft", "energy_above_hull_meV_per_atom": 146, "magnetic_order": "ferromagnetic", "kind_of_order_is_decided_in_this_method": false}, "notes_on_the_results": {"notes": ["HSE06 puts the valence top near k = (0.33, 0.13, 0.02), so the holes' masses may differ from these.", "The gap of these bands, 1.50 eV, is well under HSE06's, 2.69, but HSE06 can overstate the gaps of such compounds, so either may be the nearer.", "The remaining notes are on the crystal's structure and ground state.", "The crystal's relaxation began in space group Cmce with 18 atoms in the primitive cell, and didn't keep that symmetry.", "Another structure of this formula, one built by analogy with a form of NiV₂O₆, in space group P-1, lies 25 meV per atom below the crystal."], "on_the_method": {"known_error": "We have no test on magnets or on bands as narrow as its holes', whose masses depend strongly on the functional and the U, and whose real carriers often hop as small polarons."}}, "run_times": {"this_property": ["r²SCAN+U+rVV10 single point with band energies, 6 runs (18 atoms, 216 k-points, spin-polarised): from 13 s (bands at 2 k-points) to 50 s (bands at 320 k-points) on 16 vCPUs (AMD EPYC), summing to 3.0 min.", "BoltzTraP2, band interpolation and Boltzmann transport (18 atoms, 14 bands, 619 irreducible k-points): 18 s on 4 vCPUs (AMD EPYC).", "Together these used 48 vCPU-minutes."]}}